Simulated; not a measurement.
{"formula": "Ba3InGa2O8", "space_group": "C2/m", "property": "orbital make-up of the electronic states", "method": {"name": "r²SCAN, with Löwdin's projections of the states", "program": "our DFT code", "known_error": "In our tests on 61 crystals, our DFT code and VASP agreed within 0.05 eV on a centre and 1 point on a share nine times in ten, but another choice of orbitals often changes a share by 10 to 60% of itself, and typically moves a centre by 0.1 eV, or by 0.3 for an early metal's d and 0.7 for a metal's p."}, "notes": ["Our DFT code projects the states on free atoms' orbitals, made orthogonal by Löwdin's method, and our own script averages over energy, so counts and shares are approximate.", "A shell's centre is the mean energy of the middle 80% of its filled states, over all its element's atoms, and its marks are the means around their 10% and 90% points. Its count includes its share of the bonds, so a formally empty shell has one too.", "What a shell has below the lowest energy that is counted, as in the 2s bands of N, O and F, is left out, so its count can be short.", "Energies are from the valence-band top, and states are counted down to −12 eV, or −17 for Ba 5p, In 5s and Ga 4s. A shell may have gaps between its marks, so its centre is a mean and needn't be a level. Weight in a distant band can pull a mark far out, and the centre too.", "The shares of the highest filled and the lowest empty state are means over any states that are degenerate with them. Those within 0.3 eV can differ, since a flatter band nearby can outweigh that state.", "The rest of the states lies in shells that aren't named, such as most elements' outer s, or in no orbital, as between the atoms. Most metals' empty p shells aren't projected on, so their neighbours' counts and shares take in part of that weight.", "The empty d shell of Ba is projected on for the shares, and not for the counts.", "The d shell of Ba is wide enough to take in part of the neighbours' states, so its weight in the filled states can be too high.", "These states are calculated without spin–orbit coupling, which would split Ba 5p and In 5p.", "The remaining notes are on the crystal's structure and ground state.", "Where the moments lie on non-metals, the gap in r²SCAN can be far narrower than a hybrid functional's.", "r²SCAN can choose the wrong magnetic order, or give one to a crystal that really has none."], "caution": "The crystal's structure or ground state is in some doubt; see the notes after the results.", "structure": {"cell": {"a": 10.165, "b": 5.835, "c": 7.467, "beta": 93.72}, "sites": [["Ba", "2a", 0, 0, 0], ["Ba", "4i", 0.3334, 0, 0.3398], ["In", "2c", 0, 0, 0.5], ["Ga", "4i", 0.3388, 0, 0.7707], ["O", "4i", 0.1597, 0, 0.7173], ["O", "4i", 0.3868, 0, 0.0111], ["O", "8j", 0.0951, 0.2473, 0.3404]], "relaxed_in": "r²SCAN", "starting_structure": "a calculated one from the Alexandria database"}, "values": {"filled_shells": {"Ba 5p": {"electrons_per_atom": 5.9, "centre_eV": -10.47, "lower_mark_eV": -11.0, "upper_mark_eV": -9.7}, "In 5s": {"electrons_per_atom": 0.5, "centre_eV": -5.07, "lower_mark_eV": -6.7, "upper_mark_eV": -2.8}, "In 5p": {"electrons_per_atom": 0.8, "centre_eV": -3.0, "lower_mark_eV": -6.6, "upper_mark_eV": -1.2}, "Ga 4s": {"electrons_per_atom": 0.5, "centre_eV": -5.01, "lower_mark_eV": -7.4, "upper_mark_eV": -3.4}, "Ga 4p": {"electrons_per_atom": 0.9, "centre_eV": -2.77, "lower_mark_eV": -7.6, "upper_mark_eV": -1.5}, "O 2p": {"electrons_per_atom": 5.1, "centre_eV": -1.44, "lower_mark_eV": -4.0, "upper_mark_eV": -0.3}}, "shares_within_0.3_eV_of_the_valence_band_top_percent": {"O 2p": 94, "Ba 5d": 1, "the rest": 4}, "shares_within_0.3_eV_of_the_conduction_band_bottom_percent": {"O 2p": 87, "Ba 5d": 5, "Ga 4p": 2, "the rest": 5}, "shares_of_the_highest_filled_state_percent": {"O 2p": 95, "the rest": 4}, "shares_of_the_lowest_empty_state_percent": {"O 2p": 84, "Ba 5d": 5, "Ga 4p": 3, "In 5p": 1, "the rest": 7}, "other_spins_edge_below_the_valence_band_top_eV": 0.02, "other_spins_edge_above_the_conduction_band_bottom_eV": 2.37, "top_and_bottom_have_opposite_spins": false}, "ground_state": {"method": "r²SCAN", "program": "our DFT code", "energy_above_hull_meV_per_atom": 73, "magnetic_order": "ferromagnetic", "kind_of_order_is_decided_in_this_method": false}, "notes_on_the_results": {"notes": ["The highest energy at which Ba 5p holds most of the states is −10.11 eV, and the next band begins 3.65 eV above that.", "The remaining notes are on the crystal's structure and ground state.", "The crystal's relaxation began in space group P-3m1 with 14 atoms in the primitive cell, and didn't keep that symmetry.", "The magnetic order is undecided, since the lowest states are too close to rank with confidence.", "The gap depends on the order: in r²SCAN and on the same k-points, another state, with opposed spins and no net moment, has a gap that is 0.09 eV wider."]}, "run_times": {"this_property": ["Our DFT code, r²SCAN single point with density of states, 2 runs (28 atoms, 5×5×5 k-mesh, 11×11×11 k-mesh for the density of states, spin-polarised): 8.8 to 10 min each on 16 vCPUs (Intel Xeon).", "Of these, the runs added for the analysis of the shells (methods run: r²SCAN) used 2.3 vCPU-hours.", "Of these, the runs added for the analysis of the band edges (methods run: r²SCAN) used 2.8 vCPU-hours.", "A calculation may also rest on runs that weren't added for it."]}}